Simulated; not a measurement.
{"formula": "RhSnS", "space_group": "P2_1/c", "property": "point defect", "of": {"defect": "Cl on S's site"}, "method": {"name": "r²SCAN supercell at one k-point, searched from several starting structures in PBEsol, corrected for its size, and set against HSE06's band edges", "program": "VASP 6.6.1, with our DFT code for the band edges and the permittivity, and pydefect 0.10.1 for the correction", "known_error": "Twenty donors' levels were 0.15 eV from measured ones on average, but the seven deeper than 0.1 eV were 0.4 off and the worst 1.4; formation energies were 0.5 eV off for Schottky and Frenkel pairs, nearly all in halides, and a like calculation of neutral oxygen vacancies was 0.8 eV off."}, "notes": ["Charges from +1 to −1 were calculated, in a supercell of 72 atoms whose images lie 11.7 Å apart. There, at one mean-value k-point, away from Γ, VASP relaxed ten defect structures with PBEsol, and then, with r²SCAN, the best at each charge that the defect held. A relaxation stops, often at its first step in the second functional, once it is predicted to gain under 4 meV more in the first or 8 meV in the second, and that gain is counted. One that runs out of steps may have up to 50 meV left. The size correction (after Kumagai and Oba) uses a static permittivity of 30 to 41 by axis.", "Cl₂ is taken as no richer than at 1000 K and 1 bar, and all else is at 0 K."], "caution": "Some of these results are doubtful; see the notes after them.", "values": {"host_band_gap_eV": 0.55, "stable_charges": [1, 0], "further_charges_may_be_stable": true, "transition_levels": [{"charges": "+1/0", "above_valence_band_eV": 0.22, "below_conduction_band_eV": 0.33}], "formation_energy_with_fermi_level_at_valence_band_top_eV": {"+1": 0.97, "0": 1.19}, "formation_energy_with_fermi_level_in_mid_gap_eV": 1.19, "growth_for_these_energies": {"favours_the_defect": "most", "chemical_potentials_from_elements_at_0_K_eV": {"Cl": -1.38, "S": -0.85}, "in_equilibrium_with": ["solid Rh₃S₄ from the Materials Project", "solid RhSn (structure by analogy)", "solid SnCl₂ from the Materials Project"]}, "unpaired_electrons": {"+1": 0, "0": 1}, "capture_of_a_carrier": {"charge_before": 1, "captures": "electron", "zero_phonon_line_eV": 0.33, "relaxation_energy_eV": 0.11, "mean_phonon_energy_meV": 27, "huang_rhys_factor": 4.2, "classical_barrier_to_nonradiative_capture_eV": 0.11, "emission_peak_if_radiative_eV": 0.22, "emission_width_at_300_K_eV": 0.19}}, "structure": {"cell": {"a": 6.234, "b": 6.208, "c": 6.264, "beta": 111.93}, "sites": [["Rh", "4e", 0.2024, 0.0128, 0.1945], ["Sn", "4e", 0.3516, 0.6319, 0.1272], ["S", "4e", 0.1499, 0.1313, 0.8186]], "relaxed_in": "r²SCAN", "starting_structure": "a calculated one from the Alexandria database"}, "ground_state": {"method": "r²SCAN", "program": "our DFT code", "energy_above_hull_meV_per_atom": 0, "magnetic_order": "none"}, "notes_on_the_results": {"notes": ["Aligned by the mean electrostatic potential, HSE06's valence-band top lies 0.22 eV below r²SCAN's, and its conduction-band bottom 0.07 eV above r²SCAN's, whose gap is 0.26 eV with the supercell's settings. These values leave out spin–orbit coupling, which hardly changes the ground state's gap. Unless it is said below, a deep level stays put while those edges move, so its depth changes by that edge's shift.", "At a charge of +1, it has 3 Rh at 2.41 to 2.49 Å and 1 Sn at 2.75 Å, where S had 3 Rh at 2.34 to 2.41 Å and 1 Sn at 2.61 Å. At a charge of 0, with one unpaired electron and 58% of the atoms' spin on two Rh and one S, it has 3 Rh at 2.48 to 2.52 Å and 1 Sn at 2.71 Å, where S had 3 Rh at 2.34 to 2.41 Å and 1 Sn at 2.61 Å.", "At a charge of +1 the defect can capture an electron from the conduction-band bottom, which frees 0.33 eV. The atoms then move, by 1.2 amu^½ Å in mass-weighted distance, and give 0.11 eV to phonons, so the emission peaks at 0.22 eV. By the forces that set off that motion, the phonons' mean energy is 27 meV, and so the Huang–Rhys factor is 4.2. That makes the band 0.13 eV wide at half its height in the cold, and 0.19 eV at 300 K. The two states' parabolas cross 0.11 eV up, which is the classical barrier to capture without light. Any error in HSE06's gap passes into these energies. Stiff modes rule the phonons' mean energy, so the Huang–Rhys factor is a lower bound. In our tests in GaN, this method's emission peaks were 0.15 to 0.9 eV too low.", "At a charge of −1 the extra electrons spread widely from each of the search's usual starting structures that settled in PBEsol, whose conduction band lies too low. So four distorted starting structures were relaxed again at a k-point where that band lies 0.15 eV higher. The lowest structure that kept those electrons localised gave no such state back at the usual k-point, with its atoms held. A DX centre isn't ruled out.", "These further numbers aren't settled. A state at a charge of −1 isn't counted, since a carrier is too loosely held for this method to be trusted on its energy. If it is counted, then by r²SCAN's own states, at +1, 0 and −1, (0/−1) lies 0.03 eV below the conduction-band bottom. A carrier in a wide orbital is counted from its band edge there, and moves with it from r²SCAN to HSE06. The energy of so spread an electron depends on the cell. At its one k-point, the perfect crystal's lowest empty level lies 0.05 eV above the conduction-band bottom.", "The level (+1/0) lies inside r²SCAN's own valence band, and would leave the gap if it moved with that edge to HSE06's. Only the nearest neighbours are listed, so longer bonds may be left out.", "The remaining notes are on the crystal's structure and ground state.", "In r²SCAN, a gap as narrow as this crystal's is often half the real one, or less."]}, "run_times": {"this_property": ["Our DFT code, r²SCAN single point (12 atoms, 40 k-points): 14 s on 4 vCPUs (Intel Xeon Platinum 8175M).", "Our DFT code, HSE06 single point with band energies, 2 runs (12 atoms, 72 k-points): 3.5 min (bands at 5 k-points) and 3.7 min (bands at 7 k-points) on 16 vCPUs.", "Our DFT code, HSE06 single point (12 atoms, 72 k-points): 1.9 min on 16 vCPUs (AMD EPYC).", "Our DFT code, r²SCAN single point with band energies (12 atoms, 90 k-points, bands at 4 k-points): 6 s on 16 vCPUs (AMD EPYC).", "Our DFT code, r²SCAN DFPT Γ-point phonons, permittivity and Born charges with their ground state (12 atoms, 180 k-points, 8×8×8 k-mesh for the density and further k-points of its own for the field's response): 4.0 min on 16 vCPUs (AMD EPYC).", "pydefect, finite-size charge corrections, 12 runs: 2 to 4 s each on 4 vCPUs (AMD EPYC), summing to 26 s.", "Its runs, timed or not, include those on the perfect crystal, and any on an element, but not those behind its hull of competing phases."]}}